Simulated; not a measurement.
{"series": "O on C's site in different crystals, at a charge of +1, as a scatterer of heat", "what_changes": "the host, in order of its own conductivity", "about": "These values are gathered from the members' own records, and the series may have further members that aren't given here. A pair of members is compared in the methods that have both. The methods disagree on it if two put it in opposite orders, each by more than any stated margin, and it's otherwise too close to tell if one is within that margin. Signs are counted likewise. A percentage is null where the mean size is within the margin. Agreement between methods doesn't show that they're right.", "quantities": [{"quantity": "the thermal resistivity that 1e20 defects per cm³ add at 300 K, in m K/kW", "methods_and_checks": ["Each value is from VASP's force constants in that method, our T-matrix for one defect, and phono3py's Boltzmann equation, with our own sum over the three lowest branches. HSE06 and PBEsol take part of their force constants from r²SCAN, so the three aren't independent. Scattering by free carriers is left out, and for dopants that give them the measured added resistivity is typically four times r²SCAN's. For other impurities r²SCAN's is typically off by a factor of 1.6, either way. Both missed our pass mark of 1.5. Defects nearly always lower the conductivity, so the tally of signs says little here."], "members": [{"member": "4H-SiC", "note": "It's at 2b (0.3333, 0.6667, 0.4381).", "r²SCAN": 2.65, "HSE06": 2.68, "PBEsol": 3.4}, {"member": "3C-SiC", "r²SCAN": 2.05, "HSE06": 1.96, "PBEsol": 1.98}, {"member": "diamond", "r²SCAN": 0.823, "HSE06": 0.691, "PBEsol": 0.829}], "agreement": {"all methods": {"on_each_member's_sign": {"agree": 3, "disagree": 0}, "on_each_pair's_order": {"agree": 3, "disagree": 0}}, "HSE06 against r²SCAN": {"on_each_member's_sign": {"agree": 3, "disagree": 0}, "on_each_pair's_order": {"agree": 3, "disagree": 0}, "mean_difference": -0.064, "mean_absolute_difference_as_percent_of_the_mean_size": 4.6, "mean_absolute_difference_in_changes_between_members_as_percent_of_their_mean_size": 8.9}, "PBEsol against r²SCAN": {"on_each_member's_sign": {"agree": 3, "disagree": 0}, "on_each_pair's_order": {"agree": 3, "disagree": 0}, "mean_difference": 0.229, "mean_absolute_difference_as_percent_of_the_mean_size": 15.0, "mean_absolute_difference_in_changes_between_members_as_percent_of_their_mean_size": 44.9}}}, {"quantity": "the fall in the conductivity, as a mean over directions, at 300 K with 1e20 defects per cm³, in per cent", "methods_and_checks": ["Each value is from VASP's force constants in that method, our T-matrix for one defect, and phono3py's Boltzmann equation, with our own sum over the three lowest branches. HSE06 and PBEsol take part of their force constants from r²SCAN, so the three aren't independent. Scattering by free carriers is left out, and for dopants that give them the measured added resistivity is typically four times r²SCAN's. For other impurities r²SCAN's is typically off by a factor of 1.6, either way. Both missed our pass mark of 1.5. Defects nearly always lower the conductivity, so the tally of signs says little here."], "members": [{"member": "4H-SiC", "note": "It's at 2b (0.3333, 0.6667, 0.4381).", "r²SCAN": 52.2, "HSE06": 54.9, "PBEsol": 58.5}, {"member": "3C-SiC", "r²SCAN": 49.4, "HSE06": 50.3, "PBEsol": 47.8}, {"member": "diamond", "r²SCAN": 64.9, "HSE06": 63.5, "PBEsol": 64.8}], "agreement": {"margin": 1.0, "all methods": {"on_each_member's_sign": {"agree": 3, "disagree": 0}, "on_each_pair's_order": {"agree": 3, "disagree": 0}}, "HSE06 against r²SCAN": {"on_each_member's_sign": {"agree": 3, "disagree": 0}, "on_each_pair's_order": {"agree": 3, "disagree": 0}, "mean_difference": 0.733, "mean_absolute_difference_as_percent_of_the_mean_size": 3.0, "mean_absolute_difference_in_changes_between_members_as_percent_of_their_mean_size": 26.5}, "PBEsol against r²SCAN": {"on_each_member's_sign": {"agree": 3, "disagree": 0}, "on_each_pair's_order": {"agree": 3, "disagree": 0}, "mean_difference": 1.53, "mean_absolute_difference_as_percent_of_the_mean_size": 4.8, "mean_absolute_difference_in_changes_between_members_as_percent_of_their_mean_size": 51.0}}}, {"quantity": "the guest's mean stiffness against being moved alone, as a change in per cent from that of the atom that it replaces", "methods_and_checks": ["Each value is from VASP's force constants in that method, our T-matrix for one defect, and phono3py's Boltzmann equation, with our own sum over the three lowest branches. HSE06 and PBEsol take part of their force constants from r²SCAN, so the three aren't independent. Scattering by free carriers is left out, and for dopants that give them the measured added resistivity is typically four times r²SCAN's. For other impurities r²SCAN's is typically off by a factor of 1.6, either way. Both missed our pass mark of 1.5."], "members": [{"member": "4H-SiC", "note": "It's at 2b (0.3333, 0.6667, 0.4381).", "r²SCAN": -55.0, "HSE06": -55.0, "PBEsol": -65.0}, {"member": "3C-SiC", "r²SCAN": -75.0, "HSE06": -73.0, "PBEsol": -73.0}, {"member": "diamond", "r²SCAN": -48.0, "HSE06": -43.0, "PBEsol": -53.0}], "agreement": {"margin": 2.0, "all methods": {"on_each_member's_sign": {"agree": 3, "disagree": 0}, "on_each_pair's_order": {"agree": 3, "disagree": 0}}, "HSE06 against r²SCAN": {"on_each_member's_sign": {"agree": 3, "disagree": 0}, "on_each_pair's_order": {"agree": 3, "disagree": 0}, "mean_difference": 2.33, "mean_absolute_difference_as_percent_of_the_mean_size": 3.9, "mean_absolute_difference_in_changes_between_members_as_percent_of_their_mean_size": 18.5}, "PBEsol against r²SCAN": {"on_each_member's_sign": {"agree": 3, "disagree": 0}, "on_each_pair's_order": {"agree": 3, "disagree": 0}, "mean_difference": -4.33, "mean_absolute_difference_as_percent_of_the_mean_size": 9.6, "mean_absolute_difference_in_changes_between_members_as_percent_of_their_mean_size": 44.4}}}]}